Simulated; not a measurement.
{"material": "amorphous SiO₂/largely crystalline HfO₂ with an oxide layer of 50% Ca and 50% Zr", "family": "dipole layers between amorphous silica and largely crystalline hafnia", "design": {"dopant": "Zr", "codopant": "Ca", "share": 50}, "added_cations_1e14_per_cm2": {"Ca": 3.63, "Zr": 3.63}, "method": "Learned potentials made this structure. NEP89 quenched the two films, and PET-MAD relaxed them, and then, with every mass set to 25 u, melted the middle of the stack at 5000 K, held it at 3200 K for 4.5 ps, cooled it to 1400 K in 9 ps and then to 100 K, and relaxed it. r²SCAN at 500 eV (PAW, Γ point, dipole correction) then relaxed it for up to 12 steps, towards 0.12 eV/Å. Atoms tagged 0 stayed where the potentials put them, and those tagged 2 moved as one body. The undoped stacks' and crystalline oxides' values were calculated beforehand in the DFT code, with the same PAW files. A threshold shift is the vacuum step of a blank, which is the same stack with a layer of HfO₂, less this stack's.", "check_against_measurements": "This method missed its check: for six elements, differences between mean shifts were 0.32 V off, where 0.25 was allowed and predicting no change gives 0.44. That supports a large change's direction, and not its size. The other quantities are unchecked. No measured shift was compared for Ca. No measured shift was compared for Zr.", "limits": "There is no silicon channel, gate metal or fixed charge, and the layer was put at the interface by hand. The potentials have no explicit long-range electrostatics. PET-MAD's energies favour large dipoles more than r²SCAN's do, so it probably exaggerates differences between layers. The slab's free faces can set its gap. The melt's height is fixed by an assumed volume for each oxide, which the added thickness mostly repeats.", "note": "This is one small glass. Its step scatters from glass to glass by 0.6 to 1.2 V, depending on the layer, so only the mean of many is a prediction. A state's shares are as the DFT code divides it among the atoms, and another division would give other shares.", "zero_of_the_shifts": "The blank only adds HfO₂ to HfO₂, which should shift nothing, yet its vacuum step lies 0.26 ± 0.05 V from that of the stack with no layer, for an unknown cause. So the zero of these shifts is unsure by about that much, and those from the blank were mostly more negative than the measured ones.", "threshold_shift_of_all_cells_V": {"mean": -0.482, "standard_error": 0.075, "cells": 127, "mean_from_the_stack_with_no_layer": -0.213}, "r2SCAN": {"vacuum_step_hafnia_less_silica_eV": -1.494, "slab_gap_eV": 4.101, "highest_filled_state_shares": {"O": 0.94, "Si": 0.04, "Hf": 0.0, "Ca": 0.01, "Zr": 0.0}, "lowest_empty_state_shares": {"O": 0.39, "Si": 0.0, "Hf": 0.6, "Ca": 0.0, "Zr": 0.01}, "threshold_shift_V": -0.33, "largest_force_left_eV_per_angstrom": 0.107, "dopants": {"Ca": {"effective_coordination_number": 5.14, "oxygen_bond_angstrom": 2.335, "share_of_its_oxygens_on_Si": 0.45, "share_of_its_oxygens_on_Hf": 0.55}, "Zr": {"effective_coordination_number": 5.82, "oxygen_bond_angstrom": 2.122, "share_of_its_oxygens_on_Si": 0.23, "share_of_its_oxygens_on_Hf": 0.73}}, "Si_O_Si_bridges": 43, "oxygens_on_one_Si": 10, "O_O_bonds": 0}, "structure_from_the_learned_potentials": {"cell_angstrom": [10.5, 10.5, 28.0], "elements": "O Si O O O O O O Si Si O O O Si O O O Si O O Si O O O Si Si O Si Si Si Si O O O O O O Si Si O Si O Si O O O O O Si Si O O O Si O O O Si O O Si O Si O O Si Si O O O O O Hf O O O Hf O O O O O O O O O Hf O Hf O O O O O O O Hf O O O O O Hf O Hf O O O Hf O Hf Hf Hf O O O Hf O Hf Hf O O O Hf Hf O Hf O Hf O O Hf O O O Hf O Hf Hf Hf O Hf O O Ca O Ca O O O O Zr Ca O O O Zr O O Zr Ca O Zr O", "tags": "11000011000111110101000110110001100010001001010111000100100101010110100021211122221122221212212211122111121222221212111121122122212211111212211111111111111111111111", "positions_angstrom": [[0.083, 1.653, 12.67], [0.8, 1.134, 9.111], [7.84, 9.416, 5.468], [8.157, 5.403, 7.258], [1.144, 0.239, 5.715], [3.814, 4.537, 5.456], [6.322, 8.992, 10.466], [6.707, 0.853, 9.493], [5.002, 1.686, 5.991], [2.759, 5.348, 6.418], [5.724, 2.92, 5.245], [2.138, 3.178, 11.738], [4.26, 10.252, 9.623], [3.046, 10.019, 10.736], [7.33, 4.711, 11.304], [2.87, 8.465, 11.156], [7.448, 3.324, 8.766], [8.959, 5.135, 11.145], [1.737, 1.59, 7.837], [3.227, 0.123, 12.278], [8.158, 5.497, 5.63], [0.932, 2.723, 5.517], [3.029, 6.828, 5.837], [9.226, 5.118, 9.55], [9.657, 8.232, 11.541], [9.995, 9.21, 8.521], [9.835, 8.514, 9.954], [0.504, 2.767, 11.641], [6.322, 9.556, 6.034], [4.019, 7.942, 6.453], [8.679, 4.283, 8.308], [5.362, 5.7, 9.803], [9.265, 6.629, 11.707], [1.177, 5.092, 6.317], [6.14, 9.698, 7.652], [0.122, 8.522, 5.472], [0.948, 2.762, 16.325], [4.744, 5.787, 8.315], [5.435, 4.437, 5.699], [9.903, 0.354, 8.57], [3.279, 3.959, 12.55], [5.652, 0.36, 5.374], [0.051, 3.935, 6.095], [3.806, 3.27, 13.918], [9.838, 3.474, 7.49], [5.38, 3.046, 9.989], [8.956, 8.503, 7.508], [1.722, 0.161, 10.03], [1.852, 5.722, 14.122], [6.251, 2.254, 8.87], [4.578, 7.365, 7.889], [5.369, 8.294, 5.621], [9.338, 4.465, 5.141], [6.769, 9.365, 12.054], [8.583, 6.984, 5.23], [2.973, 9.179, 6.362], [0.344, 2.367, 10.044], [1.333, 9.26, 6.319], [5.412, 1.902, 7.536], [9.953, 4.058, 11.799], [9.041, 8.372, 5.886], [6.635, 0.354, 12.621], [1.845, 1.586, 6.218], [8.376, 9.08, 12.09], [5.596, 4.886, 7.262], [5.839, 4.395, 10.742], [5.832, 9.996, 9.26], [3.397, 1.702, 5.808], [0.346, 8.839, 12.421], [3.217, 5.222, 8.001], [0.969, 8.95, 7.876], [6.674, 5.241, 5.001], [6.217, 7.754, 22.573], [1.027, 7.085, 14.161], [10.173, 6.015, 22.946], [0.916, 2.327, 19.029], [7.629, 9.413, 16.825], [8.916, 2.5, 19.405], [2.115, 9.512, 22.994], [4.92, 9.503, 22.943], [2.433, 4.256, 21.17], [10.214, 4.267, 20.983], [1.336, 7.562, 17.075], [6.454, 4.524, 16.969], [2.116, 6.006, 22.987], [7.689, 0.757, 21.182], [6.215, 0.754, 22.57], [7.361, 9.508, 22.999], [10.167, 4.049, 18.944], [10.22, 0.758, 20.986], [1.38, 4.798, 18.124], [10.165, 2.519, 22.937], [2.439, 0.756, 21.178], [3.62, 9.778, 15.054], [4.97, 7.748, 20.984], [7.692, 7.761, 21.188], [4.851, 4.33, 15.397], [3.884, 4.157, 17.26], [9.332, 5.888, 15.72], [4.963, 4.253, 20.977], [2.109, 2.51, 22.988], [8.43, 0.794, 17.268], [2.329, 2.652, 17.72], [9.007, 9.607, 19.402], [10.051, 3.871, 15.444], [10.222, 7.772, 20.994], [3.803, 6.103, 19.135], [7.686, 4.262, 21.176], [3.554, 6.005, 21.46], [7.356, 2.508, 22.988], [8.804, 6.011, 21.472], [0.966, 4.26, 22.566], [2.433, 9.525, 16.741], [4.969, 0.75, 20.982], [8.998, 7.866, 17.302], [4.918, 5.999, 22.938], [5.23, 7.83, 18.724], [8.648, 2.576, 15.017], [2.693, 6.105, 17.385], [7.944, 6.042, 17.468], [4.914, 2.506, 22.935], [8.937, 3.988, 17.292], [3.916, 7.891, 17.052], [0.971, 7.761, 22.576], [0.966, 0.76, 22.571], [0.831, 4.491, 14.115], [3.555, 9.507, 21.465], [7.361, 6.004, 22.997], [8.799, 2.512, 21.463], [9.161, 5.873, 19.168], [10.171, 9.519, 22.957], [3.55, 2.507, 21.458], [3.776, 2.601, 19.362], [6.123, 2.34, 18.422], [3.81, 9.426, 19.326], [4.833, 0.707, 18.869], [5.866, 2.533, 15.425], [6.211, 4.255, 22.565], [9.918, 0.742, 18.808], [8.808, 9.511, 21.477], [2.44, 7.759, 21.181], [5.294, 4.239, 18.814], [0.882, 10.131, 17.979], [5.496, 6.044, 14.805], [4.392, 7.025, 11.813], [1.125, 9.459, 15.21], [0.042, 8.041, 18.885], [3.363, 0.884, 17.386], [8.855, 9.22, 15.138], [5.951, 8.301, 12.986], [6.378, 6.018, 19.009], [7.407, 2.554, 16.694], [4.905, 0.936, 13.979], [2.851, 5.519, 15.436], [2.717, 5.487, 12.758], [3.527, 7.681, 13.76], [10.202, 7.848, 15.549], [6.513, 7.557, 16.982], [6.174, 9.724, 18.417], [2.19, 9.077, 13.375], [8.949, 0.522, 13.579], [6.23, 9.781, 15.482], [5.133, 8.108, 14.969], [4.734, 4.469, 11.909]]}, "structure_after_r2SCAN": {"cell_angstrom": [10.5, 10.5, 28.0], "elements": "O Si O O O O O O Si Si O O O Si O O O Si O O Si O O O Si Si O Si Si Si Si O O O O O O Si Si O Si O Si O O O O O Si Si O O O Si O O O Si O O Si O Si O O Si Si O O O O O Hf O O O Hf O O O O O O O O O Hf O Hf O O O O O O O Hf O O O O O Hf O Hf O O O Hf O Hf Hf Hf O O O Hf O Hf Hf O O O Hf Hf O Hf O Hf O O Hf O O O Hf O Hf Hf Hf O Hf O O Ca O Ca O O O O Zr Ca O O O Zr O O Zr Ca O Zr O", "tags": "11000011000111110101000110110001100010001001010111000100100101010110100021211122221122221212212211122111121222221212111121122122212211111212211111111111111111111111", "positions_angstrom": [[-0.015, 1.659, 12.598], [0.759, 1.175, 9.087], [7.84, 9.416, 5.468], [8.157, 5.403, 7.258], [1.144, 0.239, 5.715], [3.814, 4.537, 5.456], [6.209, 8.977, 10.415], [6.684, 0.855, 9.501], [5.002, 1.686, 5.991], [2.759, 5.348, 6.418], [5.724, 2.92, 5.245], [2.001, 3.206, 11.606], [4.205, 10.306, 9.559], [2.996, 10.061, 10.673], [7.241, 4.723, 11.32], [2.771, 8.513, 11.072], [7.448, 3.324, 8.766], [8.858, 5.153, 11.136], [1.737, 1.59, 7.837], [3.172, 0.158, 12.21], [8.158, 5.497, 5.63], [0.932, 2.723, 5.517], [3.029, 6.828, 5.837], [9.17, 5.145, 9.554], [9.54, 8.24, 11.504], [9.995, 9.21, 8.521], [9.786, 8.49, 9.929], [0.38, 2.78, 11.569], [6.322, 9.556, 6.034], [4.019, 7.942, 6.453], [8.679, 4.283, 8.308], [5.333, 5.711, 9.806], [9.171, 6.639, 11.709], [1.177, 5.092, 6.317], [6.14, 9.698, 7.652], [0.122, 8.522, 5.472], [0.634, 2.802, 16.132], [4.744, 5.787, 8.315], [5.435, 4.437, 5.699], [9.903, 0.354, 8.57], [3.115, 3.984, 12.443], [5.652, 0.36, 5.374], [0.051, 3.935, 6.095], [3.568, 3.295, 13.826], [9.838, 3.474, 7.49], [5.347, 3.055, 9.961], [8.956, 8.503, 7.508], [1.665, 0.229, 10.029], [1.672, 5.769, 13.962], [6.247, 2.259, 8.868], [4.578, 7.365, 7.889], [5.369, 8.294, 5.621], [9.338, 4.465, 5.141], [6.634, 9.357, 11.996], [8.583, 6.984, 5.23], [2.973, 9.179, 6.362], [0.217, 2.41, 9.971], [1.333, 9.26, 6.319], [5.412, 1.902, 7.536], [9.811, 4.042, 11.78], [9.041, 8.372, 5.886], [6.504, 0.354, 12.534], [1.845, 1.586, 6.218], [8.238, 9.066, 12.02], [5.596, 4.886, 7.262], [5.762, 4.399, 10.742], [5.78, 10.019, 9.231], [3.397, 1.702, 5.808], [0.195, 8.913, 12.375], [3.217, 5.222, 8.001], [0.969, 8.95, 7.876], [6.674, 5.241, 5.001], [5.867, 7.812, 22.35], [0.847, 7.125, 14.021], [9.823, 6.074, 22.724], [0.617, 2.387, 18.826], [7.394, 9.464, 16.674], [8.596, 2.567, 19.171], [1.765, 9.57, 22.771], [4.57, 9.561, 22.72], [2.084, 4.314, 20.947], [9.864, 4.326, 20.76], [1.067, 7.602, 16.904], [6.197, 4.569, 16.814], [1.766, 6.064, 22.765], [7.34, 0.816, 20.959], [5.866, 0.813, 22.347], [7.012, 9.566, 22.777], [9.877, 4.102, 18.732], [9.871, 0.817, 20.763], [1.088, 4.839, 17.903], [9.816, 2.577, 22.714], [2.09, 0.815, 20.956], [3.389, 9.835, 14.939], [4.621, 7.807, 20.762], [7.342, 7.82, 20.966], [4.637, 4.374, 15.247], [3.617, 4.205, 17.083], [9.057, 5.948, 15.48], [4.613, 4.312, 20.754], [1.76, 2.569, 22.766], [8.168, 0.853, 17.069], [2.028, 2.724, 17.507], [8.681, 9.664, 19.167], [9.779, 3.928, 15.202], [9.872, 7.831, 20.771], [3.485, 6.148, 18.956], [7.336, 4.321, 20.954], [3.204, 6.064, 21.237], [7.007, 2.566, 22.765], [8.454, 6.07, 21.25], [0.616, 4.318, 22.344], [2.189, 9.576, 16.602], [4.619, 0.808, 20.759], [8.742, 7.902, 17.098], [4.569, 6.057, 22.716], [4.941, 7.889, 18.54], [8.373, 2.629, 14.81], [2.418, 6.148, 17.2], [7.679, 6.096, 17.242], [4.565, 2.565, 22.713], [8.698, 4.057, 17.056], [3.662, 7.912, 16.871], [0.622, 7.82, 22.354], [0.617, 0.818, 22.348], [0.668, 4.53, 13.97], [3.206, 9.565, 21.242], [7.012, 6.063, 22.775], [8.45, 2.57, 21.24], [8.842, 5.918, 18.956], [9.822, 9.578, 22.734], [3.2, 2.566, 21.236], [3.456, 2.653, 19.156], [5.82, 2.388, 18.236], [3.469, 9.488, 19.09], [4.526, 0.774, 18.656], [5.636, 2.574, 15.282], [5.862, 4.314, 22.342], [9.632, 0.799, 18.602], [8.458, 9.57, 21.254], [2.09, 7.817, 20.959], [5.005, 4.29, 18.631], [0.594, 10.184, 17.804], [5.314, 6.068, 14.641], [4.252, 7.035, 11.75], [0.893, 9.507, 15.073], [-0.245, 8.1, 18.687], [3.068, 0.961, 17.179], [8.619, 9.289, 14.987], [5.804, 8.304, 12.915], [6.069, 6.092, 18.808], [7.17, 2.612, 16.536], [4.742, 0.942, 13.882], [2.666, 5.572, 15.269], [2.557, 5.523, 12.608], [3.345, 7.716, 13.661], [9.964, 7.9, 15.348], [6.254, 7.614, 16.781], [5.864, 9.772, 18.234], [2.05, 9.15, 13.283], [8.776, 0.584, 13.447], [5.988, 9.84, 15.345], [4.937, 8.126, 14.875], [4.601, 4.46, 11.856]]}, "run_times": ["melt and quench of 2 cells with the learned potential PET-MAD, 64 runs (164 atoms): 1,963 to 5,732 s each on 4 vCPUs (AMD EPYC, Intel Xeon).", "r²SCAN relaxation, 127 runs (164 atoms): 104 to 916 s each on 16 vCPUs (AMD EPYC, Intel Xeon).", "HSE06 single point, 4 runs (164 atoms): 477 to 692 s each on 16 vCPUs (AMD EPYC, Intel Xeon)."]}